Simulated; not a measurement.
{"material": "amorphous Zr₀.₆Ti₀.₄O₂ on GaN", "family": "amorphous insulators on GaN and silicon carbide", "design": {"channel": "GaN", "host": "Zr", "guest": "Ti", "share": 0.4, "nitrogen": 0}, "what": "one periodic stack of amorphous Zr₀.₆Ti₀.₄O₂ and GaN(0001), with two interfaces", "formula": "Ga120Ti14Zr21H18N120O79", "method": "Quenched from the melt with the learned potential PET-MAD, and partly relaxed in r²SCAN with the channel's inner planes held. The barriers use this stack's line-up, HSE06 edges for the channel, and dielectric-dependent PBE0 edges for the vibrating glass. The channel is two mirrored halves, whose backs are capped with hydrogen and face each other across a gap.", "check_against_measurements": {"summary": "Barriers for holes were compared with 18 photoemission values from three groups, mostly of simple oxides on GaN. A change of insulator within one group's values was 0.63 eV off, against 1.03 eV for predicting no change, but among the metal oxides alone it was hardly better than predicting no change. Barriers for electrons failed the same check (1.6 eV off, no better than no change), and oxynitrides, the interface's own dipole and the other properties are unchecked.", "properties": {"barrier for holes": {"bar": "missed, with an error in a change of 0.63 eV, where 0.5 was allowed and predicting no change gives 1.03", "least_change_taken_as_resolved": "0.65 eV"}}, "failed": {"barrier for electrons": "an error in a change of 1.63 eV, against a bar of 0.50 and 1.60 for predicting no change"}}, "known_limit": "Against 12 measured cases on GaN and SiC, ten of this method's conduction edges were within about 0.8 eV, as often high as low. MgO's was about 3 eV too low, and that of an oxide of Al and Ti 1.5 eV too high. So a change in the barrier for electrons between insulators was no better than predicting none.", "caveats": ["By our own rule, a cell is partly crystallised if its cations' strongest Bragg peak is over half a perfect crystal's. Glassy ones have 0.15 to 0.4 of it, and some lie between.", "The hybrid's gaps of these glasses can miss those of real films by about 2 eV either way. Silica's is 9.9 eV against a measured 8.9 (Afanas'ev and Stesmans, 2000), and MgO's barriers on GaN are 2.3 eV for holes and 0.1 for electrons, against a measured 1.2 and 2.8 (Supardan and colleagues, 2019)."], "against_photoemission": "This very pair wasn't compared. In the check's ZrO₂ on GaN, the insulator's conduction edge over the channel's valence edge is 0.32 eV below one group's measured value, and the barrier for holes is 0.75 eV above one group's measured value. This design may miss by another amount.", "quench_ps": 13.8, "partly_crystallised": false, "strongest_bragg_peak_of_the_cations": 0.26, "barriers_ev": {"electrons": 1.136, "holes": 0.702}, "r2scan_gap_at_one_k_point_ev": 2.4, "largest_force_left_ev_angstrom": 0.049, "structure_from_learned_potential": {"lattice_angstrom": [[9.567, 5.524, 0.0], [-9.567, 5.524, 0.0], [0.0, 0.0, 46.053]], "sites_fractional": [["Ga", 0.9911, 0.4985, 0.6092], ["Ga", 0.1606, 0.8391, 0.6079], ["Ga", 0.9873, 0.0006, 0.6076], ["Ga", 0.1634, 0.3385, 0.6096], ["Ga", 0.3275, 0.6683, 0.6079], ["Ga", 0.3289, 0.169, 0.6087], ["Ga", 0.4922, 0.5006, 0.6104], ["Ga", 0.6572, 0.8383, 0.6092], ["Ga", 0.4902, 0.0003, 0.6086], ["Ga", 0.6596, 0.3372, 0.6107], ["Ga", 0.8261, 0.6664, 0.6088], ["Ga", 0.8295, 0.1703, 0.6097], ["N", 0.1585, 0.6683, 0.5963], ["N", 0.3273, 0.0034, 0.594], ["N", 0.1602, 0.1682, 0.5966], ["N", 0.3292, 0.5019, 0.5947], ["N", 0.4918, 0.8357, 0.5942], ["N", 0.4952, 0.3366, 0.5954], ["N", 0.6593, 0.6695, 0.5969], ["N", 0.8226, 0.0029, 0.5942], ["N", 0.6607, 0.1698, 0.5972], ["N", 0.8258, 0.5, 0.5951], ["N", 0.9912, 0.8339, 0.5946], ["N", 0.9958, 0.3347, 0.5951], ["Ga", 0.1655, 0.6667, 0.5531], ["Ga", 0.3329, 0.0006, 0.5523], ["Ga", 0.1661, 0.1672, 0.5533], ["Ga", 0.3332, 0.5, 0.5528], ["Ga", 0.4993, 0.8337, 0.5524], ["Ga", 0.4999, 0.334, 0.5531], ["Ga", 0.6654, 0.667, 0.5535], ["Ga", 0.8316, 0.0004, 0.5524], ["Ga", 0.6662, 0.1673, 0.5537], ["Ga", 0.8322, 0.4997, 0.5529], ["Ga", 0.9988, 0.8331, 0.5525], ["Ga", 0.9996, 0.3333, 0.5529], ["N", 0.0, 0.5, 0.539], ["N", 0.1667, 0.8333, 0.539], ["N", 0.0, 0.0, 0.539], ["N", 0.1667, 0.3333, 0.539], ["N", 0.3333, 0.6667, 0.539], ["N", 0.3333, 0.1667, 0.539], ["N", 0.5, 0.5, 0.539], ["N", 0.6667, 0.8333, 0.539], ["N", 0.5, 0.0, 0.539], ["N", 0.6667, 0.3333, 0.539], ["N", 0.8333, 0.6667, 0.539], ["N", 0.8333, 0.1667, 0.539], ["Ga", 0.0, 0.5, 0.4965], ["Ga", 0.1667, 0.8333, 0.4965], ["Ga", 0.0, 0.0, 0.4965], ["Ga", 0.1667, 0.3333, 0.4965], ["Ga", 0.3333, 0.6667, 0.4965], ["Ga", 0.3333, 0.1667, 0.4965], ["Ga", 0.5, 0.5, 0.4965], ["Ga", 0.6667, 0.8333, 0.4965], ["Ga", 0.5, 0.0, 0.4965], ["Ga", 0.6667, 0.3333, 0.4965], ["Ga", 0.8333, 0.6667, 0.4965], ["Ga", 0.8333, 0.1667, 0.4965], ["N", 0.1667, 0.6667, 0.4826], ["N", 0.3333, 1.0, 0.4826], ["N", 0.1667, 0.1667, 0.4826], ["N", 0.3333, 0.5, 0.4826], ["N", 0.5, 0.8333, 0.4826], ["N", 0.5, 0.3333, 0.4826], ["N", 0.6667, 0.6667, 0.4826], ["N", 0.8333, 1.0, 0.4826], ["N", 0.6667, 0.1667, 0.4826], ["N", 0.8333, 0.5, 0.4826], ["N", 0.0, 0.8333, 0.4826], ["N", 1.0, 0.3333, 0.4826], ["Ga", 0.1667, 0.6667, 0.4401], ["Ga", 0.3333, 1.0, 0.4401], ["Ga", 0.1667, 0.1667, 0.4401], ["Ga", 0.3333, 0.5, 0.4401], ["Ga", 0.5, 0.8333, 0.4401], ["Ga", 0.5, 0.3333, 0.4401], ["Ga", 0.6667, 0.6667, 0.4401], ["Ga", 0.8333, 1.0, 0.4401], ["Ga", 0.6667, 0.1667, 0.4401], ["Ga", 0.8333, 0.5, 0.4401], ["Ga", 0.0, 0.8333, 0.4401], ["Ga", 1.0, 0.3333, 0.4401], ["N", 0.0, 0.5, 0.4262], ["N", 0.1667, 0.8333, 0.4262], ["N", 0.0, 0.0, 0.4262], ["N", 0.1667, 0.3333, 0.4262], ["N", 0.3333, 0.6667, 0.4262], ["N", 0.3333, 0.1667, 0.4262], ["N", 0.5, 0.5, 0.4262], ["N", 0.6667, 0.8333, 0.4262], ["N", 0.5, 0.0, 0.4262], ["N", 0.6667, 0.3333, 0.4262], ["N", 0.8333, 0.6667, 0.4262], ["N", 0.8333, 0.1667, 0.4262], ["Ga", 0.0, 0.5, 0.3837], ["Ga", 0.1667, 0.8333, 0.3837], ["Ga", 0.0, 0.0, 0.3837], ["Ga", 0.1667, 0.3333, 0.3837], ["Ga", 0.3333, 0.6667, 0.3837], ["Ga", 0.3333, 0.1667, 0.3837], ["Ga", 0.5, 0.5, 0.3837], ["Ga", 0.6667, 0.8333, 0.3837], ["Ga", 0.5, 0.0, 0.3837], ["Ga", 0.6667, 0.3333, 0.3837], ["Ga", 0.8333, 0.6667, 0.3837], ["Ga", 0.8333, 0.1667, 0.3837], ["N", 0.1667, 0.6667, 0.3698], ["N", 0.3333, 1.0, 0.3698], ["N", 0.1667, 0.1667, 0.3698], ["N", 0.3333, 0.5, 0.3698], ["N", 0.5, 0.8333, 0.3698], ["N", 0.5, 0.3333, 0.3698], ["N", 0.6667, 0.6667, 0.3698], ["N", 0.8333, 1.0, 0.3698], ["N", 0.6667, 0.1667, 0.3698], ["N", 0.8333, 0.5, 0.3698], ["N", 0.0, 0.8333, 0.3698], ["N", 1.0, 0.3333, 0.3698], ["H", 0.3333, 1.0, 0.3476], ["H", 0.1667, 0.1667, 0.3476], ["H", 0.3333, 0.5, 0.3476], ["H", 0.5, 0.8333, 0.3476], ["H", 0.6667, 0.6667, 0.3476], ["H", 0.6667, 0.1667, 0.3476], ["H", 0.8333, 0.5, 0.3476], ["H", 0.0, 0.8333, 0.3476], ["H", 1.0, 0.3333, 0.3476], ["Ga", 0.0022, 0.4992, 0.9988], ["Ga", 0.1663, 0.8291, 0.9982], ["Ga", 0.0033, 0.0018, 0.0005], ["Ga", 0.168, 0.3344, 0.9998], ["Ga", 0.3352, 0.6669, 0.9984], ["Ga", 0.3403, 0.1676, 0.0007], ["Ga", 0.4985, 0.4965, 0.0001], ["Ga", 0.6648, 0.8298, 0.0002], ["Ga", 0.5008, 0.9966, 0.0013], ["Ga", 0.6678, 0.3293, 0.0027], ["Ga", 0.8278, 0.6638, 0.9999], ["Ga", 0.8319, 0.1649, 0.0004], ["N", 0.1677, 0.6657, 0.0128], ["N", 0.3316, 0.9948, 0.0137], ["N", 0.1716, 0.1678, 0.0139], ["N", 0.3328, 0.5008, 0.0134], ["N", 0.4994, 0.8303, 0.0144], ["N", 0.5026, 0.333, 0.0149], ["N", 0.6652, 0.6644, 0.0145], ["N", 0.8337, 0.9967, 0.0136], ["N", 0.6663, 0.162, 0.0153], ["N", 0.8357, 0.5009, 0.0136], ["N", 0.999, 0.8308, 0.0122], ["N", 0.9995, 0.3336, 0.0139], ["Ga", 0.1671, 0.6667, 0.0557], ["Ga", 0.3328, 0.9989, 0.0562], ["Ga", 0.1676, 0.1673, 0.0563], ["Ga", 0.3332, 0.5005, 0.0559], ["Ga", 0.4997, 0.8324, 0.0564], ["Ga", 0.5001, 0.3335, 0.0569], ["Ga", 0.6666, 0.6664, 0.0565], ["Ga", 0.8332, 0.9993, 0.0562], ["Ga", 0.6668, 0.1656, 0.0571], ["Ga", 0.8345, 0.5007, 0.0562], ["Ga", 0.0001, 0.8329, 0.0557], ["Ga", 0.0001, 0.3338, 0.0561], ["N", 0.0, 0.5, 0.0703], ["N", 0.1667, 0.8333, 0.0703], ["N", 0.0, 0.0, 0.0703], ["N", 0.1667, 0.3333, 0.0703], ["N", 0.3333, 0.6667, 0.0703], ["N", 0.3333, 0.1667, 0.0703], ["N", 0.5, 0.5, 0.0703], ["N", 0.6667, 0.8333, 0.0703], ["N", 0.5, 0.0, 0.0703], ["N", 0.6667, 0.3333, 0.0703], ["N", 0.8333, 0.6667, 0.0703], ["N", 0.8333, 0.1667, 0.0703], ["Ga", 0.0, 0.5, 0.1128], ["Ga", 0.1667, 0.8333, 0.1128], ["Ga", 0.0, 0.0, 0.1128], ["Ga", 0.1667, 0.3333, 0.1128], ["Ga", 0.3333, 0.6667, 0.1128], ["Ga", 0.3333, 0.1667, 0.1128], ["Ga", 0.5, 0.5, 0.1128], ["Ga", 0.6667, 0.8333, 0.1128], ["Ga", 0.5, 0.0, 0.1128], ["Ga", 0.6667, 0.3333, 0.1128], ["Ga", 0.8333, 0.6667, 0.1128], ["Ga", 0.8333, 0.1667, 0.1128], ["N", 0.1667, 0.6667, 0.1267], ["N", 0.3333, 1.0, 0.1267], ["N", 0.1667, 0.1667, 0.1267], ["N", 0.3333, 0.5, 0.1267], ["N", 0.5, 0.8333, 0.1267], ["N", 0.5, 0.3333, 0.1267], ["N", 0.6667, 0.6667, 0.1267], ["N", 0.8333, 1.0, 0.1267], ["N", 0.6667, 0.1667, 0.1267], ["N", 0.8333, 0.5, 0.1267], ["N", 0.0, 0.8333, 0.1267], ["N", 1.0, 0.3333, 0.1267], ["Ga", 0.1667, 0.6667, 0.1692], ["Ga", 0.3333, 1.0, 0.1692], ["Ga", 0.1667, 0.1667, 0.1692], ["Ga", 0.3333, 0.5, 0.1692], ["Ga", 0.5, 0.8333, 0.1692], ["Ga", 0.5, 0.3333, 0.1692], ["Ga", 0.6667, 0.6667, 0.1692], ["Ga", 0.8333, 1.0, 0.1692], ["Ga", 0.6667, 0.1667, 0.1692], ["Ga", 0.8333, 0.5, 0.1692], ["Ga", 0.0, 0.8333, 0.1692], ["Ga", 1.0, 0.3333, 0.1692], ["N", 0.0, 0.5, 0.1831], ["N", 0.1667, 0.8333, 0.1831], ["N", 0.0, 0.0, 0.1831], ["N", 0.1667, 0.3333, 0.1831], ["N", 0.3333, 0.6667, 0.1831], ["N", 0.3333, 0.1667, 0.1831], ["N", 0.5, 0.5, 0.1831], ["N", 0.6667, 0.8333, 0.1831], ["N", 0.5, 0.0, 0.1831], ["N", 0.6667, 0.3333, 0.1831], ["N", 0.8333, 0.6667, 0.1831], ["N", 0.8333, 0.1667, 0.1831], ["Ga", 0.0, 0.5, 0.2256], ["Ga", 0.1667, 0.8333, 0.2256], ["Ga", 0.0, 0.0, 0.2256], ["Ga", 0.1667, 0.3333, 0.2256], ["Ga", 0.3333, 0.6667, 0.2256], ["Ga", 0.3333, 0.1667, 0.2256], ["Ga", 0.5, 0.5, 0.2256], ["Ga", 0.6667, 0.8333, 0.2256], ["Ga", 0.5, 0.0, 0.2256], ["Ga", 0.6667, 0.3333, 0.2256], ["Ga", 0.8333, 0.6667, 0.2256], ["Ga", 0.8333, 0.1667, 0.2256], ["N", 0.1667, 0.6667, 0.2395], ["N", 0.3333, 1.0, 0.2395], ["N", 0.1667, 0.1667, 0.2395], ["N", 0.3333, 0.5, 0.2395], ["N", 0.5, 0.8333, 0.2395], ["N", 0.5, 0.3333, 0.2395], ["N", 0.6667, 0.6667, 0.2395], ["N", 0.8333, 1.0, 0.2395], ["N", 0.6667, 0.1667, 0.2395], ["N", 0.8333, 0.5, 0.2395], ["N", 0.0, 0.8333, 0.2395], ["N", 1.0, 0.3333, 0.2395], ["H", 0.3333, 1.0, 0.2616], ["H", 0.1667, 0.1667, 0.2616], ["H", 0.3333, 0.5, 0.2616], ["H", 0.5, 0.8333, 0.2616], ["H", 0.6667, 0.6667, 0.2616], ["H", 0.6667, 0.1667, 0.2616], ["H", 0.8333, 0.5, 0.2616], ["H", 0.0, 0.8333, 0.2616], ["H", 1.0, 0.3333, 0.2616], ["O", 0.5133, 0.6822, 0.787], ["Zr", 0.93, 0.8982, 0.8234], ["Ti", 0.3108, 0.3806, 0.7409], ["O", 0.7389, 0.6672, 0.8985], ["Zr", 0.5819, 0.5469, 0.8019], ["O", 0.8496, 0.1773, 0.6503], ["O", 0.5209, 0.9974, 0.9609], ["O", 0.4636, 0.6863, 0.6937], ["O", 0.4794, 0.4068, 0.7554], ["O", 0.7518, 0.6199, 0.7678], ["O", 0.6162, 0.2564, 0.8487], ["O", 0.1682, 0.2027, 0.7426], ["O", 0.0417, 0.8287, 0.7955], ["O", 0.8449, 0.1565, 0.9609], ["O", 0.4308, 0.136, 0.6993], ["O", 0.6525, 0.3911, 0.7932], ["Zr", 0.1674, 0.6733, 0.9225], ["O", 0.0123, 0.6317, 0.7506], ["Zr", 0.1926, 0.012, 0.9384], ["O", 0.1596, 0.7983, 0.8855], ["Zr", 0.4388, 0.9785, 0.7363], ["O", 0.8653, 0.8943, 0.6985], ["O", 0.1559, 0.8822, 0.6469], ["Zr", 0.6432, 0.8947, 0.8017], ["Zr", 0.8293, 0.5, 0.6772], ["O", 0.4664, 0.4783, 0.6507], ["O", 0.0011, 0.5233, 0.9584], ["Ti", 0.3005, 0.4765, 0.8824], ["Ti", 0.9749, 0.1362, 0.8665], ["O", 0.0338, 0.0321, 0.9596], ["O", 0.5745, 0.2027, 0.7517], ["Ti", 0.2733, 0.983, 0.8737], ["O", 0.8808, 0.9321, 0.866], ["O", 0.4093, 0.6088, 0.8572], ["Zr", 0.258, 0.2197, 0.8306], ["O", 0.6099, 0.8883, 0.8478], ["Ti", 0.3613, 0.6965, 0.7716], ["O", 0.3668, 0.1554, 0.9612], ["Zr", 0.5487, 0.3737, 0.8761], ["O", 0.3548, 0.1725, 0.6488], ["Ti", 0.0459, 0.0484, 0.7206], ["O", 0.4568, 0.4739, 0.8998], ["O", 0.3628, 0.2145, 0.8656], ["O", 0.3379, 0.6959, 0.9581], ["Zr", 0.484, 0.3264, 0.6787], ["O", 0.1988, 0.5325, 0.9037], ["Zr", 0.6156, 0.7148, 0.8658], ["O", 0.9175, 0.7283, 0.8459], ["Zr", 0.5438, 0.1603, 0.9341], ["O", 0.9935, 0.6896, 0.6939], ["O", 0.9294, 0.4301, 0.7039], ["Zr", 0.1197, 0.6346, 0.7158], ["O", 0.9574, 0.4661, 0.6488], ["O", 0.6047, 0.5218, 0.8469], ["O", 0.1472, 0.3239, 0.9602], ["O", 0.9559, 0.6062, 0.9085], ["Ti", 0.5727, 0.2138, 0.8095], ["O", 0.3006, 0.9662, 0.763], ["O", 0.2974, 0.7444, 0.7391], ["O", 0.0955, 0.975, 0.9007], ["Zr", 0.951, 0.7736, 0.8854], ["Ti", 0.4884, 0.8375, 0.9366], ["O", 0.3454, 0.6706, 0.6477], ["Ti", 0.4748, 0.8381, 0.6739], ["O", 0.4464, 0.9748, 0.6481], ["O", 0.9325, 0.9705, 0.6459], ["O", 0.2757, 0.5062, 0.7572], ["O", 0.1838, 0.314, 0.8625], ["Zr", 0.793, 0.0033, 0.6768], ["O", 0.1673, 0.9801, 0.84], ["Zr", 0.9784, 0.845, 0.6707], ["O", 0.1716, 0.3713, 0.6493], ["Zr", 0.2564, 0.9146, 0.8054], ["O", 0.7904, 0.6376, 0.9588], ["O", 0.5229, 0.8973, 0.7646], ["O", 0.6857, 0.3133, 0.9632], ["O", 0.8374, 0.1662, 0.8584], ["O", 0.6348, 0.8682, 0.6484], ["Ti", 0.9998, 0.1772, 0.9443], ["O", 0.1596, 0.8338, 0.9566], ["O", 0.3837, 0.1384, 0.8073], ["O", 0.1867, 0.5057, 0.6963], ["Ti", 0.3186, 0.0049, 0.6714], ["O", 0.6543, 0.3588, 0.911], ["Ti", 0.9386, 0.7361, 0.7627], ["O", 0.9902, 0.9014, 0.7442], ["O", 0.3834, 0.3931, 0.8098], ["O", 0.3638, 0.0787, 0.9099], ["O", 0.8331, 0.9614, 0.7923], ["O", 0.362, 0.394, 0.7012], ["Zr", 0.6118, 0.6388, 0.9348], ["O", 0.9672, 0.1621, 0.7003], ["O", 0.6539, 0.363, 0.6512], ["O", 0.6255, 0.0818, 0.8107], ["Zr", 0.011, 0.3386, 0.6766], ["O", 0.6615, 0.4293, 0.7078], ["O", 0.3633, 0.8307, 0.9129], ["Zr", 0.6243, 0.0695, 0.8611], ["O", 0.5597, 0.76, 0.9082], ["O", 0.4939, 0.489, 0.9609], ["Ti", 0.6284, 0.3826, 0.7506], ["O", 0.8378, 0.6602, 0.6492], ["O", 0.3194, 0.8588, 0.6942], ["Ti", 0.3465, 0.5324, 0.6734], ["O", 0.7033, 0.7484, 0.8231], ["O", 0.6115, 0.9734, 0.6975], ["O", 0.0445, 0.1173, 0.828], ["O", 0.2878, 0.7499, 0.8006], ["O", 0.9973, 0.1762, 0.9058], ["O", 0.6347, 0.8012, 0.9607], ["Zr", 0.8213, 0.4932, 0.9394], ["O", 0.3967, 0.9704, 0.8506], ["O", 0.1461, 0.0097, 0.6941], ["O", 0.6132, 0.0774, 0.9046]]}, "structure_after_r2scan": {"lattice_angstrom": [[9.567, 5.524, 0.0], [-9.567, 5.524, 0.0], [0.0, 0.0, 46.053]], "sites_fractional": [["Ga", 0.9955, 0.4967, 0.6092], ["Ga", 0.1658, 0.8381, 0.608], ["Ga", 0.9921, 0.9987, 0.6078], ["Ga", 0.1681, 0.3374, 0.6097], ["Ga", 0.3326, 0.6673, 0.6083], ["Ga", 0.3337, 0.1676, 0.6089], ["Ga", 0.4965, 0.4994, 0.6104], ["Ga", 0.6624, 0.8372, 0.6092], ["Ga", 0.4952, 0.9991, 0.6087], ["Ga", 0.6642, 0.3364, 0.6105], ["Ga", 0.8312, 0.6654, 0.6092], ["Ga", 0.8342, 0.1687, 0.6101], ["N", 0.1632, 0.667, 0.5965], ["N", 0.3322, 0.0025, 0.5941], ["N", 0.1646, 0.1669, 0.5966], ["N", 0.3335, 0.5013, 0.5948], ["N", 0.4966, 0.8347, 0.5943], ["N", 0.4993, 0.3356, 0.5954], ["N", 0.6642, 0.6684, 0.597], ["N", 0.8278, 0.0019, 0.5944], ["N", 0.6655, 0.1689, 0.5973], ["N", 0.8305, 0.4993, 0.5952], ["N", 0.9961, 0.8326, 0.5946], ["N", 1.0, 0.3332, 0.5951], ["Ga", 0.1661, 0.6665, 0.5533], ["Ga", 0.3335, 0.0006, 0.5524], ["Ga", 0.1667, 0.1671, 0.5534], ["Ga", 0.3336, 0.5, 0.5528], ["Ga", 0.4997, 0.8337, 0.5526], ["Ga", 0.5003, 0.334, 0.5531], ["Ga", 0.6661, 0.6669, 0.5536], ["Ga", 0.8322, 0.0004, 0.5526], ["Ga", 0.6668, 0.1673, 0.5538], ["Ga", 0.8328, 0.4997, 0.553], ["Ga", 0.9992, 0.8329, 0.5526], ["Ga", 0.0001, 0.333, 0.553], ["N", 0.0, 0.5, 0.539], ["N", 0.1667, 0.8333, 0.539], ["N", 0.0, 0.0, 0.539], ["N", 0.1667, 0.3333, 0.539], ["N", 0.3333, 0.6667, 0.539], ["N", 0.3333, 0.1667, 0.539], ["N", 0.5, 0.5, 0.539], ["N", 0.6667, 0.8333, 0.539], ["N", 0.5, 0.0, 0.539], ["N", 0.6667, 0.3333, 0.539], ["N", 0.8333, 0.6667, 0.539], ["N", 0.8333, 0.1667, 0.539], ["Ga", 0.0, 0.5, 0.4965], ["Ga", 0.1667, 0.8333, 0.4965], ["Ga", 0.0, 0.0, 0.4965], ["Ga", 0.1667, 0.3333, 0.4965], ["Ga", 0.3333, 0.6667, 0.4965], ["Ga", 0.3333, 0.1667, 0.4965], ["Ga", 0.5, 0.5, 0.4965], ["Ga", 0.6667, 0.8333, 0.4965], ["Ga", 0.5, 0.0, 0.4965], ["Ga", 0.6667, 0.3333, 0.4965], ["Ga", 0.8333, 0.6667, 0.4965], ["Ga", 0.8333, 0.1667, 0.4965], ["N", 0.1667, 0.6667, 0.4826], ["N", 0.3333, 1.0, 0.4826], ["N", 0.1667, 0.1667, 0.4826], ["N", 0.3333, 0.5, 0.4826], ["N", 0.5, 0.8333, 0.4826], ["N", 0.5, 0.3333, 0.4826], ["N", 0.6667, 0.6667, 0.4826], ["N", 0.8333, 1.0, 0.4826], ["N", 0.6667, 0.1667, 0.4826], ["N", 0.8333, 0.5, 0.4826], ["N", 0.0, 0.8333, 0.4826], ["N", 1.0, 0.3333, 0.4826], ["Ga", 0.1667, 0.6667, 0.4401], ["Ga", 0.3333, 1.0, 0.4401], ["Ga", 0.1667, 0.1667, 0.4401], ["Ga", 0.3333, 0.5, 0.4401], ["Ga", 0.5, 0.8333, 0.4401], ["Ga", 0.5, 0.3333, 0.4401], ["Ga", 0.6667, 0.6667, 0.4401], ["Ga", 0.8333, 1.0, 0.4401], ["Ga", 0.6667, 0.1667, 0.4401], ["Ga", 0.8333, 0.5, 0.4401], ["Ga", 0.0, 0.8333, 0.4401], ["Ga", 1.0, 0.3333, 0.4401], ["N", 0.0, 0.5, 0.4262], ["N", 0.1667, 0.8333, 0.4262], ["N", 0.0, 0.0, 0.4262], ["N", 0.1667, 0.3333, 0.4262], ["N", 0.3333, 0.6667, 0.4262], ["N", 0.3333, 0.1667, 0.4262], ["N", 0.5, 0.5, 0.4262], ["N", 0.6667, 0.8333, 0.4262], ["N", 0.5, 0.0, 0.4262], ["N", 0.6667, 0.3333, 0.4262], ["N", 0.8333, 0.6667, 0.4262], ["N", 0.8333, 0.1667, 0.4262], ["Ga", 0.0, 0.5, 0.3837], ["Ga", 0.1667, 0.8333, 0.3837], ["Ga", 0.0, 0.0, 0.3837], ["Ga", 0.1667, 0.3333, 0.3837], ["Ga", 0.3333, 0.6667, 0.3837], ["Ga", 0.3333, 0.1667, 0.3837], ["Ga", 0.5, 0.5, 0.3837], ["Ga", 0.6667, 0.8333, 0.3837], ["Ga", 0.5, 0.0, 0.3837], ["Ga", 0.6667, 0.3333, 0.3837], ["Ga", 0.8333, 0.6667, 0.3837], ["Ga", 0.8333, 0.1667, 0.3837], ["N", 0.1667, 0.6667, 0.3698], ["N", 0.3333, 1.0, 0.3698], ["N", 0.1667, 0.1667, 0.3698], ["N", 0.3333, 0.5, 0.3698], ["N", 0.5, 0.8333, 0.3698], ["N", 0.5, 0.3333, 0.3698], ["N", 0.6667, 0.6667, 0.3698], ["N", 0.8333, 1.0, 0.3698], ["N", 0.6667, 0.1667, 0.3698], ["N", 0.8333, 0.5, 0.3698], ["N", 0.0, 0.8333, 0.3698], ["N", 1.0, 0.3333, 0.3698], ["H", 0.3333, 1.0, 0.3476], ["H", 0.1667, 0.1667, 0.3476], ["H", 0.3333, 0.5, 0.3476], ["H", 0.5, 0.8333, 0.3476], ["H", 0.6667, 0.6667, 0.3476], ["H", 0.6667, 0.1667, 0.3476], ["H", 0.8333, 0.5, 0.3476], ["H", 0.0, 0.8333, 0.3476], ["H", 1.0, 0.3333, 0.3476], ["Ga", 0.0047, 0.5002, 0.9989], ["Ga", 0.1685, 0.8302, 0.9982], ["Ga", 0.0051, 0.0024, 0.0003], ["Ga", 0.1694, 0.3344, 0.9997], ["Ga", 0.3368, 0.6676, 0.9984], ["Ga", 0.3424, 0.1685, 0.0007], ["Ga", 0.5002, 0.4971, 0.9998], ["Ga", 0.6667, 0.8301, 0.0003], ["Ga", 0.503, 0.9973, 0.0013], ["Ga", 0.6699, 0.3303, 0.0025], ["Ga", 0.8297, 0.664, 0.9999], ["Ga", 0.8343, 0.1658, 0.0001], ["N", 0.1699, 0.6669, 0.013], ["N", 0.3338, 0.9956, 0.0138], ["N", 0.1733, 0.1682, 0.0139], ["N", 0.3345, 0.5012, 0.0133], ["N", 0.5013, 0.8309, 0.0144], ["N", 0.5048, 0.334, 0.0148], ["N", 0.6669, 0.6646, 0.0145], ["N", 0.8358, 0.9976, 0.0135], ["N", 0.6686, 0.1629, 0.0152], ["N", 0.8379, 0.5016, 0.0137], ["N", 0.0009, 0.8315, 0.0122], ["N", 0.0014, 0.334, 0.0138], ["Ga", 0.1674, 0.6669, 0.0557], ["Ga", 0.3331, 0.999, 0.0562], ["Ga", 0.1678, 0.1674, 0.0562], ["Ga", 0.3334, 0.5005, 0.0558], ["Ga", 0.4998, 0.8325, 0.0564], ["Ga", 0.5003, 0.3337, 0.0567], ["Ga", 0.6666, 0.6663, 0.0564], ["Ga", 0.8334, 0.9995, 0.0561], ["Ga", 0.6671, 0.1658, 0.057], ["Ga", 0.8346, 0.5008, 0.0562], ["Ga", 0.0002, 0.833, 0.0556], ["Ga", 0.0002, 0.3338, 0.056], ["N", 0.0, 0.5, 0.0703], ["N", 0.1667, 0.8333, 0.0703], ["N", 0.0, 0.0, 0.0703], ["N", 0.1667, 0.3333, 0.0703], ["N", 0.3333, 0.6667, 0.0703], ["N", 0.3333, 0.1667, 0.0703], ["N", 0.5, 0.5, 0.0703], ["N", 0.6667, 0.8333, 0.0703], ["N", 0.5, 0.0, 0.0703], ["N", 0.6667, 0.3333, 0.0703], ["N", 0.8333, 0.6667, 0.0703], ["N", 0.8333, 0.1667, 0.0703], ["Ga", 0.0, 0.5, 0.1128], ["Ga", 0.1667, 0.8333, 0.1128], ["Ga", 0.0, 0.0, 0.1128], ["Ga", 0.1667, 0.3333, 0.1128], ["Ga", 0.3333, 0.6667, 0.1128], ["Ga", 0.3333, 0.1667, 0.1128], ["Ga", 0.5, 0.5, 0.1128], ["Ga", 0.6667, 0.8333, 0.1128], ["Ga", 0.5, 0.0, 0.1128], ["Ga", 0.6667, 0.3333, 0.1128], ["Ga", 0.8333, 0.6667, 0.1128], ["Ga", 0.8333, 0.1667, 0.1128], ["N", 0.1667, 0.6667, 0.1267], ["N", 0.3333, 1.0, 0.1267], ["N", 0.1667, 0.1667, 0.1267], ["N", 0.3333, 0.5, 0.1267], ["N", 0.5, 0.8333, 0.1267], ["N", 0.5, 0.3333, 0.1267], ["N", 0.6667, 0.6667, 0.1267], ["N", 0.8333, 1.0, 0.1267], ["N", 0.6667, 0.1667, 0.1267], ["N", 0.8333, 0.5, 0.1267], ["N", 0.0, 0.8333, 0.1267], ["N", 1.0, 0.3333, 0.1267], ["Ga", 0.1667, 0.6667, 0.1692], ["Ga", 0.3333, 1.0, 0.1692], ["Ga", 0.1667, 0.1667, 0.1692], ["Ga", 0.3333, 0.5, 0.1692], ["Ga", 0.5, 0.8333, 0.1692], ["Ga", 0.5, 0.3333, 0.1692], ["Ga", 0.6667, 0.6667, 0.1692], ["Ga", 0.8333, 1.0, 0.1692], ["Ga", 0.6667, 0.1667, 0.1692], ["Ga", 0.8333, 0.5, 0.1692], ["Ga", 0.0, 0.8333, 0.1692], ["Ga", 1.0, 0.3333, 0.1692], ["N", 0.0, 0.5, 0.1831], ["N", 0.1667, 0.8333, 0.1831], ["N", 0.0, 0.0, 0.1831], ["N", 0.1667, 0.3333, 0.1831], ["N", 0.3333, 0.6667, 0.1831], ["N", 0.3333, 0.1667, 0.1831], ["N", 0.5, 0.5, 0.1831], ["N", 0.6667, 0.8333, 0.1831], ["N", 0.5, 0.0, 0.1831], ["N", 0.6667, 0.3333, 0.1831], ["N", 0.8333, 0.6667, 0.1831], ["N", 0.8333, 0.1667, 0.1831], ["Ga", 0.0, 0.5, 0.2256], ["Ga", 0.1667, 0.8333, 0.2256], ["Ga", 0.0, 0.0, 0.2256], ["Ga", 0.1667, 0.3333, 0.2256], ["Ga", 0.3333, 0.6667, 0.2256], ["Ga", 0.3333, 0.1667, 0.2256], ["Ga", 0.5, 0.5, 0.2256], ["Ga", 0.6667, 0.8333, 0.2256], ["Ga", 0.5, 0.0, 0.2256], ["Ga", 0.6667, 0.3333, 0.2256], ["Ga", 0.8333, 0.6667, 0.2256], ["Ga", 0.8333, 0.1667, 0.2256], ["N", 0.1667, 0.6667, 0.2395], ["N", 0.3333, 1.0, 0.2395], ["N", 0.1667, 0.1667, 0.2395], ["N", 0.3333, 0.5, 0.2395], ["N", 0.5, 0.8333, 0.2395], ["N", 0.5, 0.3333, 0.2395], ["N", 0.6667, 0.6667, 0.2395], ["N", 0.8333, 1.0, 0.2395], ["N", 0.6667, 0.1667, 0.2395], ["N", 0.8333, 0.5, 0.2395], ["N", 0.0, 0.8333, 0.2395], ["N", 1.0, 0.3333, 0.2395], ["H", 0.3333, 1.0, 0.2616], ["H", 0.1667, 0.1667, 0.2616], ["H", 0.3333, 0.5, 0.2616], ["H", 0.5, 0.8333, 0.2616], ["H", 0.6667, 0.6667, 0.2616], ["H", 0.6667, 0.1667, 0.2616], ["H", 0.8333, 0.5, 0.2616], ["H", 0.0, 0.8333, 0.2616], ["H", 1.0, 0.3333, 0.2616], ["O", 0.5272, 0.6786, 0.7871], ["Zr", 0.9431, 0.8982, 0.8233], ["Ti", 0.3252, 0.3764, 0.7408], ["O", 0.7496, 0.6721, 0.8988], ["Zr", 0.6002, 0.5491, 0.8019], ["O", 0.8597, 0.1719, 0.6504], ["O", 0.526, 0.998, 0.9611], ["O", 0.4732, 0.6843, 0.6939], ["O", 0.4946, 0.4002, 0.7543], ["O", 0.7718, 0.6356, 0.7715], ["O", 0.629, 0.2561, 0.8485], ["O", 0.1823, 0.1989, 0.7426], ["O", 0.0601, 0.8299, 0.7963], ["O", 0.849, 0.1571, 0.9606], ["O", 0.4425, 0.1381, 0.6988], ["O", 0.67, 0.3875, 0.7909], ["Zr", 0.1758, 0.6733, 0.9227], ["O", 0.0147, 0.6193, 0.7513], ["Zr", 0.2001, 0.0153, 0.9385], ["O", 0.1696, 0.8015, 0.8863], ["Zr", 0.45, 0.9705, 0.7363], ["O", 0.879, 0.8896, 0.6991], ["O", 0.1672, 0.8795, 0.647], ["Zr", 0.6548, 0.8907, 0.8018], ["Zr", 0.8399, 0.4953, 0.677], ["O", 0.4754, 0.4779, 0.6506], ["O", 0.0071, 0.5238, 0.9586], ["Ti", 0.3106, 0.4781, 0.8818], ["Ti", 0.9872, 0.1373, 0.8661], ["O", 0.0373, 0.0313, 0.9595], ["O", 0.585, 0.1892, 0.7505], ["Ti", 0.2842, 0.985, 0.8742], ["O", 0.8958, 0.9354, 0.8658], ["O", 0.4182, 0.6079, 0.8561], ["Zr", 0.2716, 0.2194, 0.8303], ["O", 0.6209, 0.8871, 0.8482], ["Ti", 0.3748, 0.6927, 0.7716], ["O", 0.3726, 0.1575, 0.9615], ["Zr", 0.5615, 0.3736, 0.8757], ["O", 0.3647, 0.171, 0.6487], ["Ti", 0.0592, 0.0448, 0.7206], ["O", 0.4701, 0.4788, 0.8985], ["O", 0.3757, 0.2149, 0.8656], ["O", 0.3415, 0.6958, 0.9582], ["Zr", 0.4945, 0.3253, 0.6782], ["O", 0.2086, 0.5342, 0.9035], ["Zr", 0.622, 0.7112, 0.866], ["O", 0.9299, 0.7295, 0.8464], ["Zr", 0.553, 0.1609, 0.9342], ["O", 0.0071, 0.6843, 0.6938], ["O", 0.9365, 0.4217, 0.7038], ["Zr", 0.1248, 0.6232, 0.7171], ["O", 0.966, 0.4611, 0.6486], ["O", 0.6211, 0.5234, 0.8469], ["O", 0.1511, 0.3224, 0.9601], ["O", 0.9653, 0.6095, 0.9089], ["Ti", 0.5883, 0.2133, 0.8095], ["O", 0.3161, 0.9622, 0.7638], ["O", 0.3031, 0.7367, 0.7395], ["O", 0.1084, 0.9815, 0.9004], ["Zr", 0.962, 0.7776, 0.8856], ["Ti", 0.4953, 0.8376, 0.9371], ["O", 0.3555, 0.6698, 0.6479], ["Ti", 0.4869, 0.8368, 0.6738], ["O", 0.4577, 0.9735, 0.6482], ["O", 0.9426, 0.9641, 0.6462], ["O", 0.2906, 0.5022, 0.757], ["O", 0.1977, 0.3143, 0.8624], ["Zr", 0.8055, 0.9976, 0.6771], ["O", 0.1824, 0.9823, 0.84], ["Zr", 0.991, 0.8402, 0.6712], ["O", 0.1815, 0.3691, 0.6493], ["Zr", 0.2744, 0.914, 0.8063], ["O", 0.7957, 0.6374, 0.9589], ["O", 0.5354, 0.8892, 0.7638], ["O", 0.6911, 0.3158, 0.9633], ["O", 0.8476, 0.1636, 0.8576], ["O", 0.6458, 0.8657, 0.6485], ["Ti", 0.0041, 0.1767, 0.944], ["O", 0.1658, 0.8369, 0.9568], ["O", 0.4002, 0.138, 0.8077], ["O", 0.1954, 0.4998, 0.6964], ["Ti", 0.3304, 0.0042, 0.6717], ["O", 0.6646, 0.3601, 0.9108], ["Ti", 0.9555, 0.736, 0.764], ["O", 0.0105, 0.8994, 0.7443], ["O", 0.4008, 0.39, 0.8092], ["O", 0.3732, 0.0802, 0.9105], ["O", 0.8455, 0.9602, 0.7924], ["O", 0.3742, 0.3934, 0.701], ["Zr", 0.619, 0.6402, 0.9348], ["O", 0.9808, 0.1577, 0.6998], ["O", 0.6637, 0.3621, 0.6509], ["O", 0.6319, 0.0754, 0.8105], ["Zr", 0.0207, 0.333, 0.6765], ["O", 0.6728, 0.4241, 0.7074], ["O", 0.371, 0.8321, 0.9133], ["Zr", 0.6345, 0.0674, 0.8612], ["O", 0.5648, 0.7588, 0.9083], ["O", 0.4985, 0.4907, 0.9607], ["Ti", 0.638, 0.3672, 0.7496], ["O", 0.849, 0.6577, 0.6494], ["O", 0.3386, 0.8632, 0.6948], ["Ti", 0.3562, 0.5304, 0.6736], ["O", 0.7148, 0.7497, 0.8238], ["O", 0.6258, 0.9694, 0.6976], ["O", 0.0581, 0.118, 0.8277], ["O", 0.3064, 0.7492, 0.801], ["O", 0.0074, 0.178, 0.9055], ["O", 0.6397, 0.8014, 0.9608], ["Zr", 0.8295, 0.495, 0.9392], ["O", 0.4084, 0.9696, 0.8514], ["O", 0.1594, 0.0069, 0.694], ["O", 0.6238, 0.0794, 0.9046]]}, "definitions": "The barrier for holes is the channel's valence edge less the insulator's, and that for electrons is the insulator's conduction edge less the channel's. By our own rule, the glass's valence edge passes over one filled level for every 20 anions, which in oxides usually puts it 0.2 to 0.7 eV under the highest, and with nitrogen can put it further. Its conduction edge passes over up to as many empty levels that are spread over fewer than ten atoms.", "run_times": ["r²SCAN and HSE06 on the channel's crystal (4 atoms): 11 s on 16 vCPUs (Intel Xeon).", "melt, quench and vibrations of the glass with PET-MAD, 6 runs (105 atoms): 2,204 to 2,506 s each on 4 vCPUs (AMD EPYC).", "r²SCAN relaxation of the glass in the DFT code, 6 runs (105 atoms): 229 to 558 s each on 16 vCPUs (AMD EPYC).", "levels of the glass in the DFT code, once with HSE06 and twice with dielectric-dependent PBE0, 6 runs (105 atoms): 241 to 384 s each on 16 vCPUs (AMD EPYC).", "melt and quench of the insulator on the channel with PET-MAD, 10 runs (282 atoms): 758 to 1,678 s each on 16 vCPUs (AMD EPYC, Intel Xeon).", "r²SCAN relaxation of the stack in the DFT code, 10 runs (372 atoms): 337 to 527 s each on 16 vCPUs (AMD EPYC, Intel Xeon)."]}